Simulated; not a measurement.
{"fragment": "Al(acac)I", "formula": "AlC5H7O2I", "abbreviations": {"acac": "acetylacetonate, C5H7O2"}, "face": "θ-CuAl₂(101)", "about": "Part of a network of reactions for the thermal atomic layer deposition of CuAl2 on itself. The slab was cut from the crystal at rev-vdW-DF2's lattice (a = 6.044, c = 4.870 Å), and is 6.3 Å thick, with its lowest 42% of atoms held and Al and Cu outermost. In rev-vdW-DF2 its surface energy is 20% above that of the lowest face that was tried, (001), at chemical potentials midway between those of the film's equilibria with its two neighbouring solids. In rev-vdW-DF2's tests of this slab with Cl, CO and an adatom, a finer k-mesh than the energies' moved an energy of adsorption by up to 0.03 eV (2.5%), a wider cell (where the site was the same) by 0.01 eV (1.1%), and more held layers by 0.11 eV (10.4%), where the percentages are of those energies' mean size. By rev-vdW-DF2's static energies this ending would take up more Al even at the film's Al-poor limit, so a lone fragment here binds to a face that would probably be partly covered. The film is taken to be this form of the crystal, though it may grow in another, or be amorphous.", "method": "Plane-wave PAW DFT. rev-vdW-DF2 made the structures and vibrations, from starts that learned potentials proposed, and r²SCAN+rVV10, optB88-vdW and RPBE are single points on those structures. optB88-vdW is close kin to rev-vdW-DF2, so their agreement shows little, and RPBE has no dispersion, so it binds large fragments too weakly. A star marks what is adsorbed. Each fragment is alone in its cell on a clean face, where a film that grows is crowded and rough. Energies are electronic, with no zero-point energy unless they say so. The slab is Al48Cu24, with its lowest 30 atoms held, in a cell of 1.41 nm² by 25 Å, with a dipole correction. Its k-mesh is 2×2 shifted for structures and 3×3 shifted for energies, which are extrapolated from a Gaussian smearing of 0.2 eV. Each energy had a search for lower electronic states. rev-vdW-DF2's also tested for a magnet, and the other methods have spin only where it found one. Free molecules and solids were relaxed in rev-vdW-DF2 too, in cells and meshes of their own, and each method has one cutoff for them and the slab. Atoms count as bonded within 1.22 times the sum of their covalent radii plus 0.1 Å, and hollows of different stacking aren't told apart. Wavenumbers are with the slab held still, so by the reduced mass the stretch of a bond to one of its atoms is too low, by up to about half where that atom is much the lighter.", "search": "The learned potential PET-MAD relaxed 112 starts, which were made by docking it at random sites. It then tried 96 changes to the lowest. Another learned potential relaxed 144 more starts. DFT relaxed 5 of the proposed structures.", "known_errors": ["Against 9 binding energies of H, O and small molecules on Ru, Rh and Ir, derived from measurements, the mean absolute error was 0.33 eV (29% of the mean size) in rev-vdW-DF2, 0.49 (43%) in r²SCAN+rVV10, 0.33 (29%) in optB88-vdW and 0.29 (25%) in RPBE. In rev-vdW-DF2, all of them were too strong. RPBE's error is mostly that of NH₃ and two alkanes, which it binds too weakly or not at all. In rev-vdW-DF2, 7 differences between them of over 0.2 eV (0.61 on average) were 25% off, and 100% had the right sign. So rev-vdW-DF2 missed our pass mark (0.2 eV and 25%, with differences under 50% off and 85% right in sign). Trends between faces are barely tested. No measured case had a halogen, a precursor or a large ligand, or was on Mo or a compound.", "In all 26 whole reactions that were checked against tabulated enthalpies (of metal halides, carbonyls and RuO₄), all four methods put the way from the gaseous precursor to the film too far uphill, by a mean 1.6 to 1.9 eV a molecule (47% to 57% of the mean size). Their spread doesn't show this error, and how it's shared among the steps is unknown.", "A random 75 early fragments were searched again, about three times as hard and from another seed. In rev-vdW-DF2 that found a state over 0.1 eV lower (3% of a mean formation energy) in 6 of them, by at most 0.8 eV. The larger ones among them had had about 50 to 65 starts on PET-MAD, where later ones have 112."], "first_starts_that_became_something_else_on_PET-MAD": {"Al(acac)* + I*": 15, "AlO(CH3CCHC(CH3)O)I*": 1}, "formation_energy_eV": {"reaction": "Al(solid) + 5 CH4(g) + 2 H2O(g) + HI(g) → Al(acac)I* + 9 H2(g)", "rev-vdW-DF2": 1.16, "r²SCAN+rVV10": 1.54, "optB88-vdW": 0.67, "RPBE": 3.77, "range": "3.10 eV, 174% of their mean size (0.87 eV without RPBE)", "signs": "agree"}, "in_rev-vdW-DF2": {"bonded": "Al to 2 Al and 1 Cu; O to 1 Al (×2); C to 1 Al", "bonds_to_the_slab_Å": {"Al1–Cu(s)": [2.37], "Al1–Al(s)": [2.94, 2.95], "O7–Al(s)": [1.93], "C10–Al(s)": [2.11], "O15–Al(s)": [1.93]}, "own_bonds_Å": {"C2–C6": 1.49, "Al1–O7": 1.85, "C6–O7": 1.41, "C6–C8": 1.35, "C8–C10": 1.48, "C10–C11": 1.52, "Al1–O15": 1.83, "C10–O15": 1.48, "Al1–I16": 2.51}, "bader_charge_e": -1.06, "bader_charges_e": {"Al1": 2.16, "C2": 0.04, "C6": 0.39, "O7": -1.46, "C8": -0.05, "C10": -0.11, "C11": 0.03, "O15": -1.44, "I16": -0.73}, "work_function_eV": {"clean": 4.6, "with_it": 4.5}, "d_band_centre_of_the_bonded_atoms_when_clean_eV": -3.3, "largest_move_of_a_slab_atom_Å": 0.38, "poses_and_their_eV_above_it_on_the_structures_mesh": [["Al to 2 Al and 1 Cu; O to 1 Al (×2); C to 1 Al", 0.0], ["Al to 2 Al and 1 Cu; C to 1 Al; O to 1 Al (×2)", 0.13], ["Al to 2 Al and 1 Cu; C to 1 Al; C to 1 Cu; O to 1 Al", 0.21], ["Al to 2 Al and 1 Cu; C to 1 Al; O to 1 Al; I to 1 Al", 0.23], ["Al to 3 Al and 1 Cu; O to 1 Al (×2); C to 1 Cu", 0.28]], "structure_Å": "Al1 0.00 0.00 1.79; C2 -2.93 2.40 3.24; H3 -3.02 3.26 2.55; H4 -3.90 2.20 3.69; H5 -2.22 2.70 4.03; C6 -2.42 1.21 2.51; O7 -1.18 1.42 1.88; C8 -3.01 0.00 2.46; H9 -3.97 -0.07 2.99; C10 -2.63 -1.27 1.77; C11 -2.92 -2.48 2.65; H12 -2.33 -2.44 3.58; H13 -2.67 -3.41 2.12; H14 -3.99 -2.52 2.91; O15 -1.21 -1.31 1.38; I16 1.17 -0.32 3.99; Al(s) -0.61 -1.91 -0.36; Cu(s) 0.74 0.43 -0.42; Al(s) -0.94 2.27 0.16; Al(s) -3.75 -1.27 -0.02"}, "run_times": ["a search for a fragment's poses with the learned potential PET-MAD (88 atoms): 738 s on 16 vCPUs (AMD EPYC).", "relaxations with a learned potential, and not DFT (88 atoms): 24 s on one shared H100.", "rev-vdW-DF2 relaxation of a slab, 6 runs (72 to 88 atoms): 53 to 111 s each on 16 vCPUs (AMD EPYC, Intel Xeon).", "rev-vdW-DF2 single point on a slab, with a search for lower electronic states, 3 runs (72 to 88 atoms): 18 to 295 s each on 16 vCPUs (AMD EPYC, Intel Xeon).", "r²SCAN+rVV10 single point on a slab, with a search for lower electronic states, 2 runs (72 to 88 atoms): 307 to 322 s each on 16 vCPUs (Intel Xeon).", "optB88-vdW single point on a slab, with a search for lower electronic states, 2 runs (72 to 88 atoms): 32 to 141 s each on 16 vCPUs (Intel Xeon).", "RPBE single point on a slab, with a search for lower electronic states, 2 runs (72 to 88 atoms): 27 to 47 s each on 16 vCPUs (AMD EPYC).", "rev-vdW-DF2 force constants of an adsorbate by finite differences in the DFT code, 3 runs (88 atoms): 698 to 1,283 s each on 16 vCPUs (AMD EPYC, Intel Xeon)."]}